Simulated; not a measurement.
{"formula": "Mg3In2S6", "space_group": "R3", "property": "phonon spectrum", "method": {"name": "harmonic phonons by finite displacements in r²SCAN+rVV10", "program": "The DFT code for the forces and phonopy 4.13 for the dynamical matrices, with our own scripts for the force constants, their interpolation and the sums", "known_error": "In our tests of r²SCAN on insulators without moments, the highest optical frequency at Γ, without any longitudinal shift, was typically 1.3% from the measured one (91 crystals) and the entropy at 298 K 1.2% (62), with nine in ten within about 6 and 4%, but one soft polar mode was 30% too low. Those tests had phonopy's usual interpolation, and not this one, which hasn't been tested against measurement. It's least sure for the softest sound waves, which it can make too stiff or too soft, and so for the displacements, above all in layers, chains or molecules."}, "notes": ["The force constants are from frozen waves at 4 distinct wavevectors, on a superlattice that is at least 13 Å across.", "The LO–TO splitting is from Born charges and ε∞ found by perturbation theory with r²SCAN.", "The optical frequencies at Γ are without the shift of the longitudinal modes.", "The sums over the modes are given whether or not the crystal survives to each temperature, and leave out anharmonicity and thermal expansion.", "An instability between the calculated wavevectors could be missed, as could a weak one to a uniform strain.", "The Debye temperature is that of a Debye spectrum with the same mean frequency, and can lie far from the usual one, which rests on the sound waves.", "Wavevectors q are in the reciprocal axes of the conventional cell.", "The remaining notes are on the crystal's structure and ground state.", "The gap in r²SCAN+rVV10 is typically 20 to 30% too narrow, by our tests."], "values": {"has_imaginary_modes": false, "highest_frequency_cm-1": 429, "optical_frequencies_at_gamma_cm-1": [60, 63, 63, 87, 96, 96, 115, 115, 169, 169, 179, 250, 255, 255, 271, 291, 291, 295, 303, 313, 313, 315, 326, 326, 329, 329, 332, 372, 401, 401], "highest_longitudinal_frequency_at_gamma_cm-1": 429, "frequencies_at_zone_boundary_cm-1": {"q = (0, 0, 3/2)": [44, 44, 60, 60, 72, 93, 100, 100, 109, 122, 122, 168, 169, 169, 229, 244, 244, 264, 289, 289, 301, 314, 314, 322, 322, 322, 334, 334, 334, 358, 389, 400, 400], "q = (1/2, 0, 1/2)": [45, 48, 63, 70, 76, 82, 85, 95, 106, 116, 126, 134, 150, 186, 209, 255, 260, 268, 288, 292, 304, 310, 313, 318, 321, 326, 327, 330, 344, 353, 394, 401, 418], "q = (0, 1/2, 1)": [48, 56, 60, 64, 86, 92, 99, 101, 106, 116, 122, 135, 150, 195, 209, 238, 248, 267, 284, 294, 309, 312, 315, 320, 321, 324, 330, 331, 346, 357, 394, 400, 412]}, "dispersion_cm-1": {"(ζ, 0, 0)": {"ζ = 0": [0, 0, 0, 60, 63, 64, 87, 96, 96, 115, 117, 169, 170, 179, 250, 255, 257, 271, 291, 294, 295, 303, 313, 315, 320, 326, 327, 329, 332, 356, 372, 401, 429], "ζ = 3/4*": [44, 50, 62, 72, 76, 87, 93, 99, 105, 116, 133, 146, 152, 171, 224, 242, 256, 272, 285, 293, 305, 309, 315, 318, 322, 325, 330, 334, 340, 360, 385, 400, 411], "ζ = 3/2": [48, 56, 60, 64, 86, 92, 99, 101, 106, 116, 122, 135, 150, 195, 209, 238, 248, 267, 284, 294, 309, 312, 315, 320, 321, 324, 330, 331, 346, 357, 394, 400, 412]}, "(ζ, ζ, 0)": {"ζ = 0": [0, 0, 0, 60, 63, 64, 87, 96, 96, 115, 117, 169, 170, 179, 250, 255, 257, 271, 291, 294, 295, 303, 313, 315, 320, 326, 327, 329, 332, 356, 372, 401, 429], "ζ = 1/3*": [49, 56, 63, 66, 74, 80, 92, 98, 104, 107, 121, 133, 155, 207, 225, 229, 257, 273, 274, 291, 306, 311, 314, 318, 322, 325, 330, 333, 347, 353, 396, 406, 409], "ζ = 1/2": [48, 56, 60, 64, 86, 92, 99, 101, 106, 116, 122, 135, 150, 195, 209, 238, 248, 267, 284, 294, 309, 312, 315, 320, 321, 324, 330, 331, 346, 357, 394, 400, 412]}, "(0, 0, ζ)": {"ζ = 0": [0, 0, 0, 63, 63, 64, 96, 96, 96, 115, 115, 169, 169, 179, 252, 255, 255, 271, 291, 291, 298, 313, 313, 314, 326, 326, 329, 329, 331, 357, 394, 401, 401], "ζ = 3/4*": [28, 29, 60, 62, 66, 66, 90, 105, 106, 110, 128, 167, 171, 174, 240, 240, 258, 267, 288, 293, 300, 312, 314, 319, 322, 324, 332, 333, 333, 357, 391, 400, 401], "ζ = 3/2": [44, 44, 60, 60, 72, 93, 100, 100, 109, 122, 122, 168, 169, 169, 229, 244, 244, 264, 289, 289, 301, 314, 314, 322, 322, 322, 334, 334, 334, 358, 389, 400, 400]}}, "density_of_states": {"bin_width_cm-1": 25, "percent_of_modes": [0, 4, 9, 10, 8, 5, 3, 2, 2, 5, 6, 6, 17, 11, 3, 3, 6, 0]}, "mean_frequency_cm-1": 225, "mean_frequency_by_element_cm-1": {"Mg": 261, "In": 124, "S": 240}, "debye_temperature_of_the_mean_frequency_K": 431, "widest_gap_cm-1": 10, "branch_groups": [{"branches": 30, "range_cm-1": [0, 362], "kinetic_energy_percent": {"S": 56, "Mg": 24, "In": 20}}, {"branches": 3, "range_cm-1": [372, 429], "kinetic_energy_percent": {"Mg": 60, "S": 40}}], "zero_point_energy_meV_per_atom": 41.8, "vibrational_free_energy_meV_per_atom": {"50 K": 41, "100 K": 38, "200 K": 22, "298 K": -4, "600 K": -123, "1000 K": -340}, "vibrational_entropy_J_per_K_mol_atoms": {"50 K": 3.6, "100 K": 9.7, "200 K": 20.8, "298 K": 29.2, "600 K": 45.5, "1000 K": 58.0}, "isochoric_heat_capacity_J_per_K_mol_atoms": {"50 K": 6.0, "100 K": 12.2, "200 K": 19.5, "298 K": 22.2, "600 K": 24.2, "1000 K": 24.7}, "isochoric_specific_heat_at_298_K_J_per_g_K": 0.493, "mean_on_site_force_constant_N_per_m": {"Mg": 116, "In": 164, "S": 130}, "rms_displacement_along_one_axis_at_298_K_Å": {"Mg": 0.122, "In": 0.117, "S": 0.119}, "rms_displacement_along_one_axis_at_0_K_Å": {"Mg": 0.061, "In": 0.043, "S": 0.056}, "rms_displacement_by_axis_at_298_K_Å": {"Mg": {"c": 0.13, "perpendicular to c": 0.118}, "In": {"c": 0.117, "perpendicular to c": 0.118}, "S": {"c": 0.123, "perpendicular to c": 0.116}}}, "structure": {"cell": {"a": 6.942, "c": 19.256}, "sites": [["Mg", "9b", 0.0017, 0.321, 0], ["In", "3a", 0, 0, 0.1631], ["In", "3a", 0, 0, 0.5002], ["S", "3a", 0, 0, 0.294], ["S", "3a", 0, 0, 0.6294], ["S", "3a", 0, 0, 0.9594], ["S", "9b", 0.0149, 0.3456, 0.4613]], "relaxed_in": "r²SCAN+rVV10", "starting_structure": "a calculated one, made by putting other elements into a structure from the Materials Project or the Crystallography Open Database and relaxing it with the learned potential PET-OMat"}, "ground_state": {"method": "r²SCAN+rVV10", "program": "dft", "energy_above_hull_meV_per_atom": 78, "magnetic_order": "none"}, "notes_on_the_results": {"notes": ["For the interpolation, each force constant, apart from the dipoles' part, which is summed by Ewald's method, is shared among its pair's periodic images, with weights that fall as the seventh power of their distance, and the shares are then adjusted to meet Born and Huang's conditions of rotational invariance and zero stress. That leaves the modes at the superlattice's own wavevectors as they were calculated.", "The zone's boundary is listed only where a wave doubles the cell. The softest mode there has 70% of its kinetic energy on In and 28% on S, and moves the atoms mostly perpendicular to c.", "The dispersion's lines are in the reciprocal axes of the conventional cell, and run from Γ up to the wave that doubles the primitive cell. A point with * is interpolated, which is least sure for the lowest branches, and can make a real mode imaginary, or an imaginary one real. At ζ = 0 the longitudinal modes have their shift for that direction."]}, "run_times": {"this_property": ["r²SCAN+rVV10 single point (11 atoms, 128 k-points): 15 s on 4 vCPUs (AMD EPYC).", "r²SCAN+rVV10 single point, 99 runs: from 9 s (11 atoms, 128 k-points) to 21 s (22 atoms, 64 k-points) on 16 vCPUs (AMD EPYC), summing to 26 min.", "r²SCAN DFPT permittivity and Born charges with their ground state (11 atoms, 4×4×4 k-mesh, further k-points of its own for the field's response): 25 s on 16 vCPUs (AMD EPYC).", "phonopy, phonon spectrum and thermal properties from given force constants (11 atoms): 3 s on 4 vCPUs (AMD EPYC).", "phonopy, phonon spectrum and thermal properties from given force constants (11 atoms): 23 s on 1 vCPU (Intel Xeon).", "phonopy, phonon density of states from given force constants (11 atoms): 10 s on 1 vCPU (Intel Xeon).", "phonopy, phonon dispersion from given force constants (11 atoms): 1 s on 1 vCPU (Intel Xeon).", "Together these used 7.2 vCPU-hours."]}}